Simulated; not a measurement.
{"formula": "Cu2AuF6", "space_group": "C2/c", "property": "orbital make-up of the electronic states", "method": {"name": "r²SCAN+U (U = 3 eV on Cu), with Löwdin's projections of the states", "program": "our DFT code", "known_error": "In our tests on eleven compounds of Cr to Ni, VASP's U, which acts on other orbitals than our DFT code's, gave the d states 1 to 9 points more of the valence edge, in one made the lowest empty state another band's, and moved the d states' centre up by up to 0.4 eV and the anion's p down by up to 0.6 in the five where those were compared, while another choice of orbitals often changes a share by 10 to 60% of itself."}, "notes": ["Our DFT code projects the states on free atoms' orbitals, made orthogonal by Löwdin's method, and our own script averages over energy, so counts and shares are approximate.", "A shell's centre is the mean energy of the middle 80% of its filled states, over all its element's atoms, and its marks are the means around their 10% and 90% points. Its count includes its share of the bonds, so a formally empty shell has one too.", "What a shell has below the lowest energy that is counted, as in the 2s bands of N, O and F, is left out, so its count can be short.", "Energies are from the valence-band top, and states are counted down to −12 eV. A shell may have gaps between its marks, so its centre is a mean and needn't be a level. Weight in a distant band can pull a mark far out, and the centre too.", "The U lowers the filled states of the shell that it acts on and raises the empty ones, so these figures depend on its size.", "The shares of the highest filled and the lowest empty state are means over any states that are degenerate with them. Those within 0.3 eV can differ, since a flatter band nearby can outweigh that state.", "The rest of the states lies in shells that aren't named, such as most elements' outer s, or in no orbital, as between the atoms. Most metals' empty p shells aren't projected on, so their neighbours' counts and shares take in part of that weight.", "These states are calculated without spin–orbit coupling, which would split Au 5d.", "The remaining notes are on the crystal's structure and ground state.", "With spin–orbit coupling a gap in r²SCAN+U is usually too narrow, so it needn't be nearer the real one than the gap without.", "r²SCAN+U can choose the wrong magnetic order, or give one to a crystal that really has none.", "Where Cu is beyond divalent, the gap and the moments can be false: r²SCAN with a U gave both to LaCuO₃, whose films are paramagnetic metals (Wang et al., arXiv:2504.07369, 2025)."], "caution": "The crystal's structure or ground state is in some doubt; see the notes after the results.", "structure": {"cell": {"a": 7.752, "b": 14.477, "c": 4.748, "beta": 90.43}, "sites": [["Cu", "8f", 0.134, 0.0777, 0.5001], ["Au", "4e", 0, 0.3108, 0.25], ["F", "8f", 0.1033, 0.2055, 0.4971], ["F", "8f", 0.1256, 0.4131, 0.4818], ["F", "8f", 0.1188, 0.0581, 1.0039]], "relaxed_in": "r²SCAN+U (U = 3 eV on Cu)", "starting_structure": "a calculated one from the Alexandria database"}, "values": {"filled_shells": {"Cu 3d": {"electrons_per_atom": 9.1, "centre_eV": -4.19, "lower_mark_eV": -6.7, "upper_mark_eV": -2.4}, "Au 5d": {"electrons_per_atom": 9.1, "centre_eV": -2.74, "lower_mark_eV": -5.9, "upper_mark_eV": -1.3}, "F 2p": {"electrons_per_atom": 5.7, "centre_eV": -4.49, "lower_mark_eV": -6.8, "upper_mark_eV": -2.2}}, "shares_within_0.3_eV_of_the_valence_band_top_percent": {"Au 5d": 48, "F 2p": 38, "Cu 3d": 9, "the rest": 5}, "shares_within_0.3_eV_of_the_conduction_band_bottom_percent": {"Cu 3d": 45, "Au 5d": 25, "F 2p": 25, "the rest": 4}, "shares_of_the_highest_filled_state_percent": {"Au 5d": 50, "F 2p": 42, "Cu 3d": 3, "the rest": 5}, "shares_of_the_lowest_empty_state_percent": {"Cu 3d": 76, "F 2p": 16, "the rest": 7}}, "ground_state": {"method": "r²SCAN+U", "program": "our DFT code", "energy_above_hull_meV_per_atom": 123, "magnetic_order": "antiferromagnetic"}, "notes_on_the_results": {"notes": ["The remaining notes are on the crystal's structure and ground state.", "The crystal's relaxation moved far from the starting structure.", "The electrons with a U may settle in several states, and this is the lowest that a search found in this cell.", "The ground state's band edges weren't searched for again with spin–orbit coupling, so its gap with that may be too wide.", "The crystal has moments on Au, which has no U, and in our tests on such compounds the gap in r²SCAN+U was typically a third of HSE06's."]}, "run_times": {"this_property": ["Our DFT code, r²SCAN+U single point with density of states (36 atoms, 72 k-points, 336-point k-mesh for the density of states, spin-polarised): 3.1 min on 16 vCPUs (Intel Xeon)."]}}